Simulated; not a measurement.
{"formula": "CuMn4GaSe8", "space_group": "F-43m", "property": "band gap", "method": {"name": "HSE06, without phonons or spin–orbit coupling", "program": "dft", "known_error": "In our tests HSE06 and r²SCAN disagreed on which magnets are half-metals, as on Co₂MnSi and Co₂FeSi, and we have no test of one spin's gap against measurement."}, "notes": ["HSE06 exaggerates a metal's splitting of the spins, and can make a half-metal of one that really has no such gap, or no moments.", "The calculation keeps the crystal's symmetry, so it could miss a gap that needs orbitals or charges to order, or atoms to pair.", "The remaining notes are on the crystal's structure and ground state.", "Without a U, r²SCAN can turn an insulating sulfide or selenide with moments into a metal, as r²SCAN did GaV₄S₈ in our tests, though most such metals had no gap in HSE06 either.", "r²SCAN can give a metal moments that are too large, or that the real one lacks, and can choose the wrong order."], "caution": "The crystal's structure or ground state is in some doubt; see the notes after the results.", "structure": {"cell": {"a": 10.613}, "sites": [["Cu", "4a", 0, 0, 0], ["Mn", "16e", 0.6293, 0.6293, 0.6293], ["Ga", "4c", 0.25, 0.25, 0.25], ["Se", "16e", 0.3826, 0.3826, 0.3826], ["Se", "16e", 0.8701, 0.8701, 0.8701]], "relaxed_in": "r²SCAN", "starting_structure": "a calculated one, made by putting other elements into a structure from the Materials Project or the Crystallography Open Database and relaxing it with the learned potential PET-OMat"}, "values": {"band_gap_eV": 0.0, "gap_of_one_spin_eV": 0.83}, "ground_state": {"method": "r²SCAN", "program": "dft", "energy_above_hull_meV_per_atom": 20, "band_gap_eV": 0.0, "magnetic_order": "ferromagnetic"}, "notes_on_the_results": {"notes": ["It is a half-metal in HSE06: the minority spin has a gap of 0.83 eV, with the Fermi level about 0.6 eV above the gap's lower edge.", "In r²SCAN it isn't a half-metal.", "The remaining notes are on the crystal's structure and ground state.", "The Mn ions lie on a symmetry axis and, by a rough count from the net moment, may have their d level partly filled, and no run started from a Jahn–Teller distortion that alternates from ion to ion. So r²SCAN could have missed a gap that needs such a distortion, or an order of the orbitals or charges."]}, "run_times": {"this_property": ["HSE06 single point with band energies (14 atoms, 4×4×4 k-mesh, bands at 4 k-points, spin-polarised): 3.9 min on 16 vCPUs (AMD EPYC).", "HSE06 single point with band energies (14 atoms, 4×4×4 k-mesh, bands at 4 k-points, spin-polarised): 2.7 min on 32 vCPUs (AMD EPYC).", "PBEsol+U single point, 2 runs (14 atoms, 2×2×2 k-mesh, spin-polarised): 6 to 7 s each on 4 vCPUs (Intel Xeon).", "PBEsol+U search for the lowest filling of the orbitals (14 atoms, 2×2×2 k-mesh, spin-polarised, light settings): 9 s on 4 vCPUs (Intel Xeon 6975P-C).", "Together these used 2.5 vCPU-hours."]}}